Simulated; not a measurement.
{"formula": "Y5Rh4Ir", "space_group": "P4/mmm", "property": "surface energy and work function", "of": {"face": "(0 0 1)", "terminations": ["half a plane of Rh, with Y at 1.70 Å, Rh at 3.40 Å, Y at 5.11 Å, Rh at 6.79 Å, Y at 8.52 Å and Ir at 10.21 Å beneath it as cut", "half a plane of Rh, with Y at 1.70 Å, Rh at 3.39 Å, Y at 5.12 Å and Ir at 6.81 Å beneath it as cut"]}, "method": {"name": "r²SCAN on a slab", "program": "dft", "known_error": "In our r²SCAN tests on four faces of Fe and Ni, work functions were 0.25 to 1.0 eV too low, and Fe's mean surface energy matched measurement; other magnets' are untested."}, "notes": ["The slab was started in the crystal's magnetic order, and no other was tried at the face.", "The surface stress is rough: in our test on one face of a metal, it went from 0.8 to 1.9 N/m with the mesh and the thickness.", "The cut leaves half of one plane on each side, and a face that ends in a whole plane can have very different values.", "The slab's two sides differ, so its energy and stress are their means, and any pair of numbers is in the order of the terminations.", "The slab is bare and stoichiometric. A learned potential (PET-OMat) chose its cut and starting positions, from which r²SCAN relaxed it, with its middle held. A reconstruction may have been missed, and no other thickness was tried.", "The values leave out spin–orbit coupling."], "caution": "The crystal's structure or ground state is in some doubt; see the notes after the results.", "values": {"mean_surface_energy_J_per_m2": 1.65, "work_function_eV": [3.59, 3.6], "mean_tensile_surface_stress_averaged_over_directions_N_per_m": -0.8, "outer_atoms_move_out_from_slab_middle_A": [{"Rh": -0.47}, {"Rh": -0.47}]}, "structure": {"cell": {"a": 3.422, "c": 17.025}, "sites": [["Y", "1a", 0, 0, 0], ["Y", "2g", 0, 0, 0.1999], ["Y", "2g", 0, 0, 0.4004], ["Rh", "2h", 0.5, 0.5, 0.0999], ["Rh", "2h", 0.5, 0.5, 0.2989], ["Ir", "1d", 0.5, 0.5, 0.5]], "relaxed_in": "r²SCAN", "starting_structure": "a calculated one from the Alexandria database", "slab": {"atoms": 20, "thickness_A": 17.0, "surface_cell": {"a": 4.84, "b": 4.84, "gamma": 90.0}}}, "ground_state": {"method": "r²SCAN", "program": "dft", "energy_above_hull_meV_per_atom": 7, "magnetic_order": "ferromagnetic", "kind_of_order_is_decided_in_this_method": false}, "notes_on_the_results": {"notes": ["The cut breaks 34.2 Y–Rh (2.96 Å), 25.6 Rh–Rh (3.39 to 3.42 Å) and 8.5 Y–Y (3.40 Å) bonds per nm², for the two new faces together.", "Another cut of this face gives 1.88 J/m², as the mean of its two sides.", "Another cut of this face gives 1.64 J/m², as the mean of its two sides.", "Another cut of this face gives 1.83 J/m².", "The remaining notes are on the crystal's structure and ground state.", "The magnetic order is undecided, since the lowest states are too close to rank with confidence. DFT often gives a metal weak moments that the real one lacks, so this one's may not be real."]}, "run_times": {"this_property": ["The learned potential PET-OMat, first guess at the structure, which DFT may not use (10 atoms): 16 s on 4 vCPUs (Intel Xeon).", "The learned potential PET-OMat, screening and relaxations of candidate slabs, 3 runs (at most 96 atoms): from 23 s (1 face) to 1.9 min (15 faces) on 16 vCPUs (Intel Xeon), summing to 3.0 min.", "r²SCAN relaxation in a fixed cell, 7 runs (spin-polarised, cell with vacuum): from 24 s (10 atoms, 121 k-points, 3 steps) to 6.4 min (40 atoms, 33 k-points, 5 steps) on 16 vCPUs (Intel Xeon), summing to 13 min.", "r²SCAN single point, 12 runs: from 28 s (10 atoms, 1,024 k-points, spin-polarised) to 5.7 min (40 atoms, 64 k-points, spin-polarised, cell with vacuum) on 16 vCPUs (Intel Xeon), summing to 19 min.", "Together these used 9.2 vCPU-hours.", "These runs were for 6 cuts of its faces together."]}}